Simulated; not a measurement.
{"property": "core-level binding energies and their shifts (XPS)", "surface": "amorphous Al₂O₃ with 7.2 OH per nm²", "species": "acetone (acetone), adsorbed whole. Its O is bonded to 1 Al of the surface.", "structure_from": "r²SCAN+rVV10 in our DFT code relaxed it, after a search with a learned potential. It's the lowest structure found in which the adsorbate stays whole, and its reactions, which may lead lower, weren't searched for. In that functional it lies at -1.17 eV from the clean slab and the free adsorbate.", "series": ["Core levels after adsorption of aldehydes and ketones on amorphous Al₂O₃ with 7.2 OH per nm², changing the groups on the carbonyl", "Core levels after adsorption of acetone on hydroxylated amorphous oxides, changing the oxide"], "slab": "The slab was cut from a glass that the learned potential PET-MAD-S 1.6 quenched from the melt, and that r²SCAN+rVV10 relaxed to zero stress. Its lower part is held, and carries three split water molecules. That potential placed the water, and annealed the slab, and r²SCAN+rVV10 then chose among several forms. Here its cell has 36 Al, 62 O, 20 H and 3 C in all, on 1.11 nm², which makes 0.90 of the added species per nm². This is one patch of 1.1 nm² of one glass, whose sites differ from each other and from other patches'. The clean face is metastable, as a rearranged form of a slab of 111 atoms lies about 1.0 eV lower in r²SCAN+rVV10.", "definition": "A binding energy is the energy that takes one electron out of that atom's core shell, with the other electrons relaxed and the nuclei held, as in the main line of an X-ray photoelectron spectrum (XPS). It counts from the clean face's vacuum level, with the substrate's own lines held where they are on the clean face, as spectra are aligned in practice. A measured spectrum counts from the sample's Fermi level, and so lies several eV lower, so it's the distances between the lines here, the substrate's included, that compare with one. A shift is this line less the other, so that a positive one is a higher binding energy. Its initial-state part is the change in the depth of the shell's Kohn–Sham level without a hole, and its final-state part is the rest, which is negative where the hole is better screened. Satellites, multiplets and vibrations are left out.", "method": "Plane-wave PAW DFT in VASP 6.6.1, in r²SCAN, HSE06 and PBEsol, all on that one structure, with a cutoff of 450 eV, real-space projectors, Gaussian smearing of 0.05 eV, the Γ point, and the Coulomb kernel cut off across the vacuum. The PAW files are Al_GW, O, H and C. Each energy is the difference of two self-consistent total energies, with and without the hole (ΔSCF). The hole is spherical and has no spin, and the rest of the core is frozen. The runs have no spin. The electron leaves the slab. Our own classical correction turns the thin slab, with a hole in every cell, into a thick solid with one hole. It treats the hole as a charge in a layered dielectric (after Komsa and Pasquarello, Phys. Rev. Lett. 110, 095505, 2013), whose permittivity is the slab's own answer to a field in r²SCAN. With a hole the bands' fillings are held, with few or no empty bands, so VASP's warnings of too few bands and of their order are expected. The energy is minimised until a step gains under 3 meV, or for at most 16 steps (twice, if those still gain over 30), in PBEsol from the ground state's orbitals, and then in each other functional from the last one's. That aims at the state which grows out of the ground state, though where the hole pulls an empty level down, electrons can drift into it. Charges are Bader's, from critic2, and count the hole's own. They're only a rough guide to a shift, since a hole makes its atom's basin swell, and the border between two atoms of one element moves easily. So a species' gain of Bader electrons overstates what the hole draws from the slab, most of all where its atom is bonded to the surface. A bond here is a distance within about 0.4 Å of the sum of two covalent radii.", "scale": "The calculation gives only differences, so each functional is made to match one measured line of each element, which no shift depends on: O 1s at 539.9 eV in H2O gas (as given by Ozaki et al., 2016); C 1s at 290.84 eV in CH4 gas (as given by Wang and Chong, 2025); Al 2p3/2 at 72.7 eV from the Fermi level in aluminium (as given by Preobrajenski et al., 2021), with HSE06 made to match r²SCAN on AlCl3 gas instead. ", "known_errors": "Our lab check was on OH, water and small molecules on oxides, half of them on TiO₂. r²SCAN missed 14 measured shifts between two lines of one element in one sample by 0.30 eV on average, or 11% of their mean size (HSE06 by 0.31 eV and PBEsol by 0.29 eV), and by 1.1 at most, and had the right sign in 14 of the 14 of 0.2 eV or more. It missed 4 distances between lines of unlike elements by 0.34 eV on average, or 0.16% (HSE06 by 0.26 eV and PBEsol by 0.53 eV), and by 0.5 at most. That met our own marks. The scale of Al is set in a metallic crystal, and carries over to other materials less well. On such scales r²SCAN's binding energies of gases were off from measurements by -0.1 to +0.1 eV for Sn, -1.2 to -0.3 eV for Ti, -1.1 to -0.3 eV for Cr, +0.3 to +0.4 eV for Fe and +0.2 to +0.9 eV for Co (at most 0.3%), and no other element was tested. A distance between such a line and another element's has that error too, and shifts between like compounds should be surer. On the molecules by which we chose the PAW files, r²SCAN's shifts differed on average from those of all-electron PySCF, whose whole core relaxes, by 0.03 eV for O (2%; 8 molecules; 0.05 eV in the final-state part alone), 0.05 eV for C (1%; 10 molecules; 0.03 eV in the final-state part alone) and 0.15 eV for Al (6%; 6 molecules; 0.09 eV in the final-state part alone). In tests on a few insulators and semiconductors, a line moved by 0.03 eV on average and 0.16 at most with the holes twice as far apart, at the same coverage (21 holes, in PBEsol); by 0.03 eV on average and 0.10 at most with a thicker slab (9 holes, in PBEsol); by 0.01 eV on average and 0.08 at most with a finer k-mesh (15 holes, in PBEsol); by 0.03 eV on average and 0.13 at most with a cutoff of 600 eV and exact projectors (9 holes, in r²SCAN). Between our thin slabs of one compound, the distance of the substrate's own lines from each other varies by up to about 0.4 eV (0.7 in SrTiO₃). No shift of a surface species from a free molecule was checked against measurements, and such a one also has the error of the face's vacuum level. The lines are for this coverage, and include the field of the species in the other cells. In three PBEsol tests outside metals, a quarter of the coverage moved a line by 0.14 to 0.37 eV, or 14 to 27% of the species' change to the vacuum level. A line also depends on its structure: bonds 0.02 Å shorter moved one molecule's Hf 4f by 0.22 eV.", "substrate": {"about": "Its own lines are of a hole on one atom near the clean slab's middle, which is only 5 Å under its outermost atoms, moved by their initial-state shifts to the mean of that element's atoms there.", "binding_energy_eV": {"Al 2p3/2": {"r²SCAN": 79.2, "HSE06": 79.16, "PBEsol": 78.93}, "O 1s": {"r²SCAN": 536.03, "HSE06": 535.99, "PBEsol": 536.04}}, "standard_deviation_of_those_atoms'_levels_in_r²SCAN_eV": {"Al": 0.38, "O": 0.44}, "electronic_permittivity_in_the_slab's_middle_in_r²SCAN": 2.8, "change_of_the_vacuum_level_from_the_clean_face's_in_r²SCAN_eV": -1.0}, "lines": [{"line": "O 1s", "atom": "O1", "which_is": "O in acetone, bonded to C, and to Al of the surface", "atoms_like_it_with_itself": 1, "bond_lengths_ang": {"C": [1.24], "surface Al": [1.95]}, "height_over_the_clean_face's_outermost_heavy_atom_ang": -0.1, "rerun": "So r²SCAN and HSE06 were run again from r²SCAN's own ground state, which stops sooner, with less of that transfer, and those are the values here. Where a transfer is real, the first value may be the better one. PBEsol's correction for the images takes the new dipole too. At first r²SCAN gave 538.29 eV.", "doubt": "Its energy was slow to settle, probably as electrons drifted into a level that the hole pulls down. So every functional's value may include some or all of that transfer, and a measured line may be split, or lie higher. ", "binding_energy_eV": {"r²SCAN": 538.61, "HSE06": 538.7, "PBEsol": 538.52}, "shifts": [{"from": "the substrate's own line", "eV": {"r²SCAN": 2.58, "HSE06": 2.71, "PBEsol": 2.48}, "initial-state_part_in_r²SCAN_eV": 2.24, "final-state_part_in_r²SCAN_eV": 0.34}, {"from": "free acetone's O bonded to C", "eV": {"r²SCAN": 0.83, "HSE06": 0.9, "PBEsol": 0.64}, "initial-state_part_in_r²SCAN_eV": 2.03, "final-state_part_in_r²SCAN_eV": -1.2}], "in_r²SCAN": {"bader_charge_without_and_with_the_hole_e": [-1.27, -0.75], "species'_gain_of_bader_electrons_with_the_hole": 0.18, "correction_for_the_hole's_images_already_included_eV": 3.08}}, {"line": "C 1s", "atom": "C2", "which_is": "C in acetone, bonded to O and 2 C", "atoms_like_it_with_itself": 1, "bond_lengths_ang": {"O": [1.24], "C": [1.48, 1.49]}, "height_over_the_clean_face's_outermost_heavy_atom_ang": 1.0, "binding_energy_eV": {"r²SCAN": null, "HSE06": null, "PBEsol": null}}, {"line": "C 1s", "atom": "C3", "which_is": "C in acetone, bonded to 3 H and C", "atoms_like_it_with_itself": 1, "bond_lengths_ang": {"H": [1.09, 1.09, 1.11], "C": [1.48]}, "height_over_the_clean_face's_outermost_heavy_atom_ang": 1.2, "binding_energy_eV": {"r²SCAN": 290.73, "HSE06": 290.8, "PBEsol": 290.62}, "shifts": [{"from": "free acetone's C bonded to 3 H and C", "eV": {"r²SCAN": -0.4, "HSE06": -0.36, "PBEsol": -0.51}, "initial-state_part_in_r²SCAN_eV": 0.58, "final-state_part_in_r²SCAN_eV": -0.98}], "in_r²SCAN": {"bader_charge_without_and_with_the_hole_e": [-0.07, -1.17], "species'_gain_of_bader_electrons_with_the_hole": 0.11, "correction_for_the_hole's_images_already_included_eV": 3.17}}, {"line": "C 1s", "atom": "C4", "which_is": "C in acetone, bonded to 3 H and C", "atoms_like_it_with_itself": 1, "bond_lengths_ang": {"H": [1.09, 1.09, 1.09], "C": [1.49]}, "height_over_the_clean_face's_outermost_heavy_atom_ang": 2.2, "binding_energy_eV": {"r²SCAN": 291.59, "HSE06": 291.7, "PBEsol": 291.46}, "shifts": [{"from": "free acetone's C bonded to 3 H and C", "eV": {"r²SCAN": 0.46, "HSE06": 0.53, "PBEsol": 0.33}, "initial-state_part_in_r²SCAN_eV": 1.23, "final-state_part_in_r²SCAN_eV": -0.77}], "in_r²SCAN": {"bader_charge_without_and_with_the_hole_e": [-0.04, -1.12], "species'_gain_of_bader_electrons_with_the_hole": 0.13, "correction_for_the_hole's_images_already_included_eV": 3.3}}, {"line": "Al 2p3/2", "atom": "Al5", "which_is": "surface Al bonded to 5 O, and to O of the species", "atoms_like_it_with_itself": 1, "bond_lengths_ang": {"O": [1.83, 1.88, 1.88, 1.95, 2.12], "species O": [1.95]}, "height_over_the_clean_face's_outermost_heavy_atom_ang": -1.9, "binding_energy_eV": {"r²SCAN": 79.89, "HSE06": 79.87, "PBEsol": 79.59}, "shifts": [{"from": "the substrate's own line", "eV": {"r²SCAN": 0.69, "HSE06": 0.71, "PBEsol": 0.65}, "initial-state_part_in_r²SCAN_eV": 0.57, "final-state_part_in_r²SCAN_eV": 0.12}], "in_r²SCAN": {"bader_charge_without_and_with_the_hole_e": [2.53, 2.98], "correction_for_the_hole's_images_already_included_eV": 2.78}}], "agreement_of_the_functionals": {"shifts_whose_sign_they_agree_on": 5, "shifts_whose_sign_they_disagree_on": 0, "their_mean_span": "0.18 eV, or 18% of the shifts' mean size"}, "clean_face's_top_atoms'_binding_energies_in_r²SCAN_eV": ["O bonded to H and 2 Al, 1.3 Å deep: 537.32", "O bonded to H and 2 Al, 2.4 Å deep: 537.54", "Al bonded to 5 O, 1.4 Å deep: 79.40", "Al bonded to 5 O, 3.2 Å deep: 79.84", "O bonded to H and Al, 0.0 Å deep: 536.31", "O bonded to H and Al, 0.5 Å deep: 537.19", "O bonded to H and 3 Al, 2.9 Å deep: 537.35", "Al bonded to 6 O, 2.8 Å deep: 79.67", "O bonded to 3 Al, 2.8 Å deep: 535.97", "O bonded to 3 Al, 2.8 Å deep: 536.76", "Al bonded to 4 O, 3.0 Å deep: 79.31", "O bonded to 2 Al, 2.5 Å deep: 535.84"], "structure": {"about": "In Å, with z along the outward normal. The atoms with lines are numbered, and the rest of the species and the slab's nearest atoms follow.", "cell_ang": [[10.363, 0.0, 0.0], [-0.074, 10.699, 0.0], [0.0, 0.0, 25.0]], "atoms": ["O1 0.00 0.00 0.00", "C2 0.50 -0.20 1.11", "C3 1.94 -0.44 1.33", "C4 -0.41 -0.21 2.30", "Al5 0.68 0.06 -1.83", "H -0.20 -1.08 2.92", "H -0.19 0.67 2.91", "H -1.45 -0.19 1.99", "H 2.22 -0.26 2.36", "H 2.53 0.14 0.62", "H 2.16 -1.50 1.09", "O 1.74 -1.43 -1.79", "O 2.03 1.25 -1.27", "O -0.87 -0.88 -2.32", "O -0.43 1.57 -2.34", "O 1.69 0.37 -3.67", "O 3.16 -3.12 0.12", "H 4.06 -2.79 0.13", "H 1.75 2.11 -0.89", "Al -1.76 0.55 -2.88", "Al 2.68 -1.21 -3.39", "Al 3.05 1.44 -2.78", "Al 2.27 -3.08 -1.37", "Al -0.87 -2.22 -3.46", "Al 0.15 2.90 -3.32", "O 0.79 -2.45 -4.00", "O 3.99 -0.09 -2.68", "O 0.70 -4.00 -0.86", "O 1.90 3.07 -3.25", "H 4.36 2.63 -1.12"]}, "run_times": ["the ground state of a slab in VASP, in PBEsol and then r²SCAN and then HSE06, with its answer to a field (121 atoms): 873 s on 16 vCPUs (AMD EPYC).", "a core hole of a slab in VASP, in PBEsol and then r²SCAN and then HSE06, 5 runs (121 atoms): 481 to 860 s each on 16 vCPUs (AMD EPYC, Intel Xeon).", "a core hole of a slab in VASP, in r²SCAN and then HSE06 (121 atoms): 690 s on 16 vCPUs (AMD EPYC)."]}